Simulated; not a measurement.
{"material": "amorphous Si₄₂Hf₃₂Ge₂₆ oxide", "nominal_atomic_percent": {"Ge": 8.67, "Hf": 10.67, "O": 66.67, "Si": 14.0}, "how_its_cells_were_made": "The learned potential PET-MAD-S 1.6 cooled 6 melts of about 100 atoms (starting temperature 4200 to 4500 K) at 92 to 99 K/ps, with its pressure corrected to DFT's, to 45% of their starting temperature, and then to 300 K in a few ps. VASP, in r²SCAN+rVV10 without spin, then relaxed each glass's atoms and volume at 0 K. Springs kept the hot anions from pairing. So fast a quench leaves more disorder than a real glass has, and the composition may really crystallise or unmix.", "cell": "Number 4 of 6. One cell's values scatter about the glass's.", "atoms_in_the_cell": {"Ge": 9, "Hf": 11, "O": 68, "Si": 14}, "structure": {"method": "A learned potential's quench, last relaxed in r²SCAN+rVV10 by our DFT code.", "cubic_cell_side_angstrom": 11.181, "positions_angstrom": {"Ge": [[5.89, 3.82, 6.47], [10.54, 8.16, 2.49], [10.69, 0.01, 2.89], [2.77, 4.25, 1.81], [8.63, 8.63, 6.21], [2.7, 10.06, 7.64], [1.14, 9.76, 0.69], [5.43, 9.42, 1.09], [1.35, 5.83, 9.44]], "Hf": [[9.92, 4.0, 10.33], [1.05, 2.72, 7.82], [0.73, 9.61, 5.5], [9.55, 5.23, 2.69], [6.89, 7.37, 2.69], [6.08, 4.03, 3.02], [10.7, 8.78, 9.27], [7.59, 10.23, 8.49], [2.92, 3.25, 4.63], [4.13, 7.9, 5.34], [1.34, 6.27, 4.59]], "O": [[11.1, 5.47, 5.71], [7.56, 5.4, 2.99], [5.68, 6.29, 4.12], [3.35, 11.02, 8.88], [5.52, 7.09, 6.49], [7.06, 8.74, 9.7], [2.47, 11.14, 6.18], [4.81, 4.64, 7.59], [2.04, 2.26, 9.45], [7.12, 4.97, 5.96], [0.99, 9.59, 7.58], [7.14, 2.44, 3.25], [0.92, 8.76, 3.49], [8.01, 4.71, 10.11], [0.77, 3.07, 5.67], [9.76, 4.25, 1.11], [3.04, 2.99, 6.71], [9.75, 2.02, 10.19], [9.17, 8.56, 7.87], [2.03, 4.84, 8.07], [9.9, 3.87, 4.05], [7.91, 7.32, 5.23], [7.26, 9.15, 1.09], [3.43, 5.62, 1.01], [5.19, 7.81, 1.68], [8.47, 1.35, 5.29], [5.82, 8.84, 4.16], [7.37, 10.98, 3.66], [1.8, 4.51, 3.31], [9.46, 1.24, 2.81], [4.08, 3.63, 2.83], [9.45, 10.63, 9.45], [10.9, 3.89, 8.56], [1.01, 9.85, 10.18], [4.24, 1.41, 10.68], [0.57, 5.02, 10.74], [9.43, 3.35, 6.55], [9.76, 9.72, 2.7], [5.18, 10.63, 2.34], [10.13, 8.88, 5.38], [0.37, 7.09, 8.82], [1.92, 7.84, 5.7], [0.62, 0.04, 1.53], [3.91, 9.05, 6.93], [8.62, 1.09, 7.9], [3.09, 9.77, 4.15], [7.41, 6.73, 0.5], [3.08, 7.32, 3.49], [2.36, 2.86, 0.85], [6.03, 0.14, 9.05], [4.99, 0.08, 4.92], [6.85, 2.54, 7.08], [4.67, 9.96, 10.84], [8.96, 7.34, 2.48], [2.68, 9.32, 1.51], [11.18, 1.05, 8.06], [2.95, 6.5, 9.82], [5.05, 3.45, 4.99], [3.01, 5.34, 5.64], [9.4, 8.16, 10.67], [11.16, 6.5, 3.08], [7.41, 9.84, 6.54], [2.87, 1.39, 4.05], [0.33, 0.05, 4.43], [0.3, 8.24, 1.01], [6.25, 4.35, 1.04], [5.5, 5.9, 10.29], [3.83, 3.97, 10.2]], "Si": [[4.63, 0.07, 9.85], [10.57, 3.94, 5.51], [6.58, 6.41, 5.52], [8.12, 1.24, 3.72], [9.88, 0.96, 9.0], [3.38, 0.09, 4.82], [7.84, 8.2, 11.0], [2.49, 8.73, 2.99], [5.88, 10.44, 3.81], [3.27, 4.57, 7.1], [6.82, 5.29, 11.03], [3.96, 5.53, 10.62], [8.37, 2.14, 6.66], [3.1, 2.58, 10.58]]}}, "density": {"method": "The volume that VASP's r²SCAN+rVV10 gave after the learned potential's quench.", "known_error": "It was 4% from the measured density (root mean square) in 45 oxide glasses and dense films.", "g_per_cm3": 4.87}, "thermal_conductivity": {"method": "Calculated by the harmonic theory of Allen and Feldman, in r²SCAN+rVV10 without spin, by our plane-wave PAW DFT code. That relaxed the cell's atoms again at its volume, to 0.003 eV/Å, and found its force constants by perturbation theory, at 500 eV and Γ. They were interpolated to 4×4×4 wavevectors, with the long-ranged forces of the Born charges. A mode's diffusivity sums its couplings to the others by the heat flux, and we gave that sum's delta function a Gaussian's standard deviation of 1.3 meV, which is four spacings of the lower half of the modes. The modes have Bose–Einstein statistics, and the structure is frozen at every temperature. Anharmonicity, the long free paths of sound waves, any electrons' heat and a film's interfaces are left out.", "known_error": "It usually reads low, and it failed its check on films. For about 55 bulk oxide glasses at room temperature, it gave a median 0.8 of the measured value, and 0.65 to 1.1 for eight in ten. About a quarter of those were measured as diffusivities, which we multiplied by our own heat capacities. For 19 oxide and nitride films the median was 0.8 too, but that range was 0.5 to 1.6, and it predicted the changes between one laboratory's films no better than assuming none. In–Zn and In–Ga–Zn oxides read 0.45 to 0.75, and no oxide of Hf or Zr could be checked. Other temperatures are nearly unchecked, and the cold values can be much lower still, as Si₃N₄'s was at 100 K.", "at_300_k_w_per_m_k": 0.543, "along_x_y_and_z_at_300_k_w_per_m_k": [0.596, 0.514, 0.52], "by_temperature_w_per_m_k": {"100 K": 0.301, "150 K": 0.394, "200 K": 0.459, "250 K": 0.507, "300 K": 0.543, "400 K": 0.594, "500 K": 0.626, "600 K": 0.647}}, "dielectric_response": {"method": "Perturbation theory in r²SCAN+rVV10 by our DFT code, on a shifted 2×2×2 mesh, with the ions' part from the harmonic modes at Γ. One soft mode can dominate that part in a cell.", "known_error": "These weren't themselves checked against measurements. In 356 oxide cells both constants were a median 2% above those of a method in VASP, whose static constant erred by about 25% against measured oxides. That one was 1.6 to 1.8 times too high for five of nine films with much La or Zr, and only 0.4 to 0.6 of the four highest measured constants, those of Nb₂O₅, SrTa₂O₆, LaLuO₃ and a bismuth borate.", "electronic_dielectric_constant": 2.95, "static_dielectric_constant": 8.19, "mean_born_charges_e": {"Ge": 3.33, "Hf": 4.48, "O": -1.86, "Si": 3.36}}, "run_times": ["r²SCAN+rVV10 relaxation, perturbation theory with a field and Allen–Feldman sums in our DFT code (102 atoms): 711 s on 16 vCPUs (AMD EPYC)."]}